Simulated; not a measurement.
{"formula": "Ag2HgGeSe3S", "space_group": "Cm", "property": "surface energy and band edges", "of": {"face": "(1 1 -1)", "terminations": ["half a plane of Hg, with S at 0.99 Å beneath it as cut", "half a plane of Hg, with Se at 0.51 Å beneath it as cut"]}, "method": {"name": "r²SCAN+rVV10 on a slab", "program": "dft"}, "notes": ["The cut leaves half of one plane on each side, and a face that ends in a whole plane can have very different values.", "The cut breaks 3.9 Hg–Se (2.63 to 2.67 Å), 2.6 Ag–S (2.47 Å), 2.6 Ag–Se (2.68 Å) and 1.3 Hg–S (2.77 Å) bonds per nm², for the two new faces together.", "The slab's two sides differ, so its energy and stress are their means, and any pair of numbers is in the order of the terminations.", "The slab is bare and stoichiometric. A learned potential (PET-OMat) chose its cut and starting positions, from which r²SCAN+rVV10 relaxed it, with its middle held.", "The values leave out spin–orbit coupling.", "The remaining notes are on the crystal's structure and ground state.", "r²SCAN+rVV10 puts Cu's and Ag's filled d levels too high, so such a compound's gap is typically 0.6 to 1.1 eV too narrow, and can close."], "caution": "Some of these results are doubtful; see the notes after them.", "values": {"mean_surface_energy_J_per_m2": null, "ionisation_energy_eV": null, "electron_affinity_eV": null}, "structure": {"cell": {"a": 8.222, "b": 8.218, "c": 7.162, "beta": 124.41}, "sites": [["Ag", "4b", 0, 0.2248, 0], ["Hg", "2a", 0.5645, 0, 0.491], ["Ge", "2a", 1.0341, 0, 0.4804], ["Se", "2a", 0.6822, 0, 0.2178], ["Se", "4b", 0.1244, 0.2282, 0.7251], ["S", "2a", 0.1595, 0, 0.2761]], "relaxed_in": "r²SCAN+rVV10", "starting_structure": "a calculated one from the Open Quantum Materials Database", "slab": {"atoms": 48, "thickness_A": 15.6, "surface_cell": {"a": 7.23, "b": 10.9, "gamma": 76.8}}}, "ground_state": {"method": "r²SCAN+rVV10", "program": "dft", "energy_above_hull_meV_per_atom": 24, "magnetic_order": "none"}, "notes_on_the_results": {"notes": ["More than 3.5 Å below the face, neighbouring atoms move 0.7 Å against each other as the slab relaxes, so it may no longer be a piece of this crystal. So its figures are unreliable, and none is given as a value.", "The remaining notes are on the crystal's structure and ground state.", "The crystal's relaxation moved far from the starting structure."], "on_the_method": {"known_error": "None applies, since it gives no value."}}, "run_times": {"this_property": ["The learned potential PET-OMat, first guess at the structure, which DFT may not use (8 atoms): 6 s on 4 vCPUs (AMD EPYC).", "The learned potential PET-OMat, screening and relaxations of candidate slabs, 4 runs (at most 128 atoms): from 42 s (1 face) to 3.2 min (13 faces) on 16 vCPUs, summing to 6.6 min.", "r²SCAN+rVV10 single point, 15 runs: from 27 s (16 atoms, 84 k-points) to 4.5 min (64 atoms, 40 k-points, cell with vacuum) on 16 vCPUs (AMD EPYC), summing to 23 min.", "r²SCAN+rVV10 single point, 2 runs (8 atoms): 24 s (150 k-points) and 38 s (144 k-points) on 4 vCPUs (AMD EPYC).", "r²SCAN+rVV10 relaxation in a fixed cell, 5 runs (cell with vacuum): from 74 s (24 atoms, 16 k-points, 10 steps) to 4.8 min (64 atoms, 12 k-points, 9 steps) on 16 vCPUs (AMD EPYC), summing to 14 min.", "r²SCAN+rVV10 single point with band energies, 2 runs (cell with vacuum): 1.8 min (40 atoms, 16 k-points, bands at 20 k-points) and 3.8 min (64 atoms, 12 k-points, bands at 17 k-points) on 16 vCPUs (AMD EPYC).", "r²SCAN+rVV10 single point with band energies, 2 runs (8 atoms, bands at 1 k-point): 14 s (75 k-points) and 17 s (100 k-points) on 4 vCPUs (AMD EPYC).", "HSE06 single point with band energies, 2 runs (8 atoms, 75 k-points): 32 s (bands at 2 k-points) and 42 s (bands at 5 k-points) on 16 vCPUs (AMD EPYC).", "HSE06 single point (8 atoms, 75 k-points): 76 s on 16 vCPUs (AMD EPYC).", "HSE06 single point (48 atoms, 6 k-points, cell with vacuum): 32 min on 32 vCPUs (AMD EPYC).", "Together these used 31 vCPU-hours.", "These runs were for 4 cuts of its faces together."]}}